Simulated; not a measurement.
{"formula": "C12H14AgF6N6P", "space_group": "C2/c", "property": "surface energy and band edges", "of": {"face": "(0 0 1)", "terminations": ["F, with F at 0.11 Å, HPF2 (out of H2PF2) at 1.19 Å and CH at 2.15 Å beneath it as cut", "H (out of H2PF2), with CH at 1.00 Å and C at 1.54 Å beneath it as cut"]}, "method": {"name": "r²SCAN+rVV10 on a slab", "program": "dft"}, "notes": ["The cut isn't flat, but goes round some atoms.", "The cut breaks no bond between nearest neighbours.", "The slab's two sides differ, so its energy and stress are their means, and any pair of numbers is in the order of the terminations.", "The slab is bare and stoichiometric. A learned potential (PET-OMat) chose its cut.", "The remaining notes are on the crystal's structure and ground state.", "r²SCAN+rVV10 puts Cu's and Ag's filled d levels too high, so such a compound's gap is typically 0.6 to 1.1 eV too narrow, and can close."], "caution": "Some of these results are doubtful; see the notes after them.", "structure": {"cell": {"a": 15.405, "b": 6.418, "c": 15.743, "beta": 106.89}, "sites": [["Ag", "4c", 0.25, 0.25, 0], ["C", "8f", 0.0322, 0.0575, 0.4277], ["C", "8f", 0.0562, 0.1459, 0.0621], ["C", "8f", 0.1524, 0.1563, 0.5619], ["C", "8f", 0.1632, 0.3513, 0.5248], ["C", "8f", 0.2227, 0.0644, 0.3485], ["C", "8f", 0.2363, 0.2546, 0.3125], ["P", "4e", 0, 0.5687, 0.25], ["N", "8f", 0.0949, 0.0073, 0.5143], ["N", "8f", 0.2028, 0.1074, 0.6444], ["N", "8f", 0.2256, 0.4856, 0.5696], ["H", "8f", 0.0174, 0.0873, 0.8901], ["H", "8f", 0.0438, 0.2899, 0.0232], ["H", "8f", 0.063, 0.1622, 0.3906], ["H", "8f", 0.1041, 0.1779, 0.1264], ["H", "8f", 0.1227, 0.3998, 0.4596], ["H", "8f", 0.1722, 0.0467, 0.8131], ["H", "8f", 0.1955, 0.2975, 0.2463], ["F", "4e", 0, 0.317, 0.25], ["F", "4e", 0, 0.8202, 0.25], ["F", "8f", 0.0559, 0.4323, 0.6774], ["F", "8f", 0.0947, 0.4298, 0.8298]], "relaxed_in": "r²SCAN+rVV10", "starting_structure": "a measured one from the Crystallography Open Database", "slab": {"atoms": 160, "thickness_A": 30.1, "surface_cell": {"a": 6.42, "b": 8.34, "gamma": 112.6}}}, "values": {"mean_surface_energy_J_per_m2": null, "ionisation_energy_eV": null, "electron_affinity_eV": null}, "ground_state": {"method": "r²SCAN+rVV10", "program": "dft", "energy_above_hull_meV_per_atom": 222, "magnetic_order": "none"}, "notes_on_the_results": {"notes": ["As cut, the slab has an electric field inside, from a polar cut or from charge that passes between its sides, and it wasn't relaxed. Another termination of this face needn't have one. Such a field tilts a slab's levels, and makes its energy depend on its thickness. So its figures are unreliable, and none is given as a value.", "The remaining notes are on the crystal's structure and ground state.", "Its volume ends 5% smaller than in the measured structure from which it began. The calculation leaves out thermal and zero-point expansion."], "on_the_method": {"known_error": "None applies, since it gives no value."}}, "run_times": {"this_property": ["The learned potential PET-OMat, first guess at the structure, which DFT may not use (80 atoms): 42 s on 4 vCPUs (AMD EPYC).", "The learned potential PET-OMat, screening and relaxations of candidate slabs, 8 runs: from 9 s (at most 128 atoms) to 26 min (at most 200 atoms, 7 faces) on 16 vCPUs, summing to 64 min.", "r²SCAN+rVV10 single point, 19 runs: from 17 s (80 atoms, 30 k-points) to 12 min (240 atoms, 28 k-points, cell with vacuum) on 16 vCPUs, summing to 73 min.", "r²SCAN+rVV10 relaxation in a fixed cell, 4 runs (cell with vacuum): from 2.0 min (160 atoms, 6 k-points, 13 steps) to 20 min (240 atoms, 18 k-points, 25 steps) on 16 vCPUs, summing to 29 min.", "r²SCAN+rVV10 single point with band energies, 2 runs: 9 s (80 atoms, 15 k-points, bands at 1 k-point) and 10 min (240 atoms, 36 k-points, bands at 14 k-points, cell with vacuum) on 16 vCPUs (AMD EPYC).", "HSE06 single point with band energies (80 atoms, 15 k-points, bands at 2 k-points): 41 s on 32 vCPUs (AMD EPYC).", "Together these used 48 vCPU-hours.", "These runs were for 6 cuts of its faces together."]}}